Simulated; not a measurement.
{"title": "On CoCl₂(10-14) with one added CoCl₂ unit, one Co atom takes 2 Br in exchange for the surface's halide", "sort": "ligand exchange", "process": "A model of a step in thermal atomic layer etching. Materials and reagents are varied systematically, so this pair needn't be a known or workable etch.", "surface": "CoCl₂(10-14) with one added CoCl₂ unit. The reacting atom is the added Co. As prepared it has 4 Cl as neighbours, of which 1 Cl is terminal. But the starting surface here is a rebuilt form that a search found, 0.15 eV below the prepared one in r²SCAN+rVV10, in which the Co atom has moved 2.9 Å and has 4 Cl as neighbours.", "notation": "Each energy is that of its equation's right side less the left, so it's negative where energy is released. What isn't in square brackets is a gas.", "series": [{"series": "On chlorides, heavier halides and chlorinated surfaces, a metal atom takes 2 Br in exchange for the surface's halide", "what_changes": "the surface", "here": "CoCl₂(10-14) with one added CoCl₂ unit"}, {"series": "On CoCl₂(10-14) with one added CoCl₂ unit, one Co atom takes 2 of an anionic ligand in exchange for the surface's halide", "what_changes": "the ligand", "here": "Br"}, {"series": "On CoCl₂(10-14) with one added CoCl₂ unit, one Co atom takes one Br after another", "what_changes": "their number", "here": 2}, {"series": "On chlorides, heavier halides and chlorinated surfaces, a metal atom takes as many Br as its valence", "what_changes": "the surface", "here": "CoCl₂(10-14) with one added CoCl₂ unit"}], "method": {"slab": "The slab was cut from the crystal, at r²SCAN+rVV10's lattice, as a stoichiometric and nonpolar one whose ending the learned potential PET-MAD chose. Both its sides were relaxed in r²SCAN+rVV10 before its lowest atoms were held. One formula unit was then put on top, in the lowest place that the potential found, as a model of a rough surface. Its ions start in high spin, all parallel. The searches for lower electronic states keep that order, and no Hubbard U is used. For this record DFT relaxed all but the 18 held atoms of the slab's 75 (Co₂₅Cl₅₀), in a periodic cell of 12.70 by 12.70 Å at 67° (1.49 nm²) that is 30 Å high.", "dft": "Plane-wave PAW DFT in our DFT code, with a cutoff of 570 eV (around which the plane waves fade out), the Γ point alone, Gaussian smearing of 0.02 eV and a dipole correction. Each gas is one molecule in a box, at the same cutoff. Structures were converged on r²SCAN+rVV10's own forces, to 0.03 eV/Å unless a doubt says otherwise, by our optimiser, in which a learned potential only chooses the next point. Each energy is then a single point with a search for lower electronic states, magnetic ones included. The values in HSE06-D3(BJ), rev-vdW-DF2, RPBE and ωB97M-V are such single points on r²SCAN+rVV10's structures, and not those methods' own minima or saddles. RPBE has no dispersion term, so can put a state that dispersion binds, as it does a large adsorbed molecule, far too high.", "search": "Each changed surface was searched with the potential PET-MAD-S 1.6, learned from r²SCAN without spin, with D3(BJ) added, in 144 to 480 relaxations from random starts, short hot dynamics, ligands placed anew and hops of anions. That potential was shown Mg in place of Co, and Zn for the reacting atom. The lowest forms were then annealed and ranked again by a second learned potential, for further starts. Only forms in which every ligand is whole and bonded to the reacting atom, and no other metal atom has moved by over 1.6 Å, were counted. Those counts include a deeper search, from new starts and with more moves of anions, for the surface with 2 Br on its Co atom and 2 Cl fewer and the surface without its Co atom and 2 Cl. The vacancy was also searched without the limit on moves, which gained 0.1 eV at most. More starts were then made from these states' forms and their relatives' (with other ligands, or more or fewer, on this slab or a like one), and most were first relaxed and ranked with a second learned potential. Such a start led DFT to the given form of [the starting surface], [the surface with 1 Br on its Co atom and 1 Cl fewer] and [the surface with 2 Br on its Co atom and 2 Cl fewer]. This record's counts and times leave out that ranking, and the starts that weren't kept. Molecules' shapes and spins were searched with the learned potential OrbMol-v2. DFT relaxed the lowest one or few of each, and its own lowest is given. A lower form may exist.", "crystal": "The bulk crystal is CoCl₂ in the space group R-3m, relaxed in r²SCAN+rVV10, with a 7×7×7 mesh of k-points. It starts as a ferromagnet, and its largest moment in μB ends at 2.7 in HSE06-D3(BJ), 2.5 in RPBE, 2.5 in rev-vdW-DF2, 2.6 in r²SCAN+rVV10 and 2.7 in ωB97M-V."}, "known_errors": ["This sort missed our check against the temperatures at which chlorosilanes and TiCl₄ begin to etch fluoride powders, which tests only an order. Over 17 cases, the energy of an atom's whole removal from one flat face in r²SCAN+rVV10 put 28 of 38 like pairs (74%) in the measured order, where the mark was 75% and chance gives 50%. Those cases rest on seven slabs, and no other ligand or sort of surface was tested.", "A search with twice the effort and another seed led DFT to a form of one of the changed surfaces over 0.1 eV lower in 11 of 46 repeated cases (by up to 1.33 eV). Those repeats were made without any deeper search. On halides, slabs with 1.5 to 2.1 times the atoms changed 12 cases' energies by 0.076 eV on average (2.1% of their mean size), and by at most 0.22. VASP, on the same structures and where it found the same total moments, changed 26 cases' energies by 0.035 eV on average (1.3% of their mean size), and by at most 0.18. A finer k-mesh changed 24 cases' energies by 0.007 eV on average (0.2% of their mean size), and by at most 0.08.", "With two or more ligands on the atom, one search alone can miss a far lower form. ", "Molecules and crystals passed our check of the changes between like cases, against measured or tabulated enthalpies, which include the vibrations that these energies lack. r²SCAN+rVV10's mean errors, with their shares of the enthalpies' mean size, were 0.17 eV (5%) for 19 sublimations of halides, 0.10 eV (9%) for 13 gaseous dimers and adducts, 0.31 eV (33%) for 9 gas reactions that each exchange two to four F for Cl (half of it from InF₃ alone) and 0.33 eV (35%) for 4 reactions that form gaseous acetylacetonates. In the first two groups its values mostly lie above the enthalpies. On r²SCAN+rVV10's structures the four shares were 4, 8, 50 and 52% in HSE06-D3(BJ); 11, 10, 39 and 46% in rev-vdW-DF2; 43, 42, 41 and 53% in RPBE; 4, 5, 35 and 24% in ωB97M-V.", "Energies are electronic ones, extrapolated to no smearing, with no zero-point, thermal or entropy terms and no spin–orbit coupling. They hold for this slab and coverage, and the slab's size wasn't varied for this case.", "These are differences between minima. No barrier was calculated, nor any decomposition of the ligands, and each gas is the one written molecule, though some would condense or form larger ones."], "values": [{"quantity": "energy to take up the last ligand from its acid", "definition": "[the surface with 1 Br on its Co atom and 1 Cl fewer] + HBr → [the surface with 2 Br on its Co atom and 2 Cl fewer] + HCl", "eV": {"r²SCAN+rVV10": -0.12, "HSE06-D3(BJ)": -0.15, "rev-vdW-DF2": -0.13, "RPBE": -0.12}, "agreement": "The 3 methods with dispersion agree on the sign, and span 0.03 eV, or 25% of r²SCAN+rVV10's value. RPBE, without dispersion, has the same sign as r²SCAN+rVV10."}, {"quantity": "energy for the atom to leave with its ligands", "definition": "[the surface with 2 Br on its Co atom and 2 Cl fewer] → [the surface without its Co atom and 2 Cl] + CoBr₂", "eV": {"r²SCAN+rVV10": 1.58, "HSE06-D3(BJ)": 1.46, "rev-vdW-DF2": 1.49, "RPBE": 0.35}, "agreement": "The 3 methods with dispersion agree on the sign, and span 0.12 eV, or 8% of r²SCAN+rVV10's value. RPBE, without dispersion, has the same sign as r²SCAN+rVV10."}, {"quantity": "energy for the atom to leave as its plain halide", "definition": "[the starting surface] → [the surface without its Co atom and 2 Cl] + CoCl₂", "eV": {"r²SCAN+rVV10": 1.56, "HSE06-D3(BJ)": 1.38, "rev-vdW-DF2": 1.44, "RPBE": 0.37, "ωB97M-V": 1.33}, "agreement": "The 4 methods with dispersion agree on the sign, and span 0.23 eV, or 15% of r²SCAN+rVV10's value. RPBE, without dispersion, has the same sign as r²SCAN+rVV10."}, {"quantity": "energy of the whole removal from this site", "definition": "[the starting surface] + 2 HBr → [the surface without its Co atom and 2 Cl] + CoBr₂ + 2 HCl", "eV": {"r²SCAN+rVV10": 1.29, "HSE06-D3(BJ)": 1.08, "rev-vdW-DF2": 1.17, "RPBE": 0.08, "ωB97M-V": 1.07}, "agreement": "The 4 methods with dispersion agree on the sign, and span 0.22 eV, or 17% of r²SCAN+rVV10's value. RPBE, without dispersion, has the same sign as r²SCAN+rVV10."}, {"quantity": "energy of the whole removal from the bulk crystal", "definition": "[one Co atom's share of the bulk crystal] + 2 HBr → CoBr₂ + 2 HCl", "eV": {"r²SCAN+rVV10": 2.03, "HSE06-D3(BJ)": 2.06, "rev-vdW-DF2": 1.62, "RPBE": 0.48, "ωB97M-V": 2.12}, "agreement": "The 4 methods with dispersion agree on the sign, and span 0.50 eV, or 25% of r²SCAN+rVV10's value. RPBE, without dispersion, has the same sign as r²SCAN+rVV10."}], "notes": ["With 2 Br, the Co atom has moved 3.5 Å from its place in the rebuilt surface.", "In rev-vdW-DF2 a slab has next to no gap where r²SCAN+rVV10 gives it one, so those values are less sure.", "HSE06-D3(BJ)'s values are less sure, since the program warned of the starting surface, the surface with 1 Br on its Co atom and 1 Cl fewer, the surface with 2 Br on its Co atom and 2 Cl fewer and the surface without its Co atom and 2 Cl (dispersion reference change)."], "states": {"about": "All of these are r²SCAN+rVV10's, unless a key names another method. An atom's number is its place in the cell, and a bonded neighbour is any atom within about 1.3 times the sum of the covalent radii. Atoms' moments are Hirshfeld's. A slab's gap and edges are those of the whole thin slab at its k-points, surface states and underside included, so they aren't the material's own. Where a molecule has no bound empty level, its LUMO is a state of its box. The dipole is the whole cell's, and is positive where its positive end is on top. Numbers differ from state to state. Positions are those of the reacting atom, its ligands and their bonded neighbours, or of the atoms around a vacancy, with the vacuum along +z.", "each": [{"state": "the starting surface", "formula": "Co₂₅Cl₅₀", "other_starts_relaxed_by_dft_lie_higher_by_eV": [0.15], "bonded_neighbours_Å": {"Co73": "Cl74 2.19, Cl75 2.19, Cl63 2.30, Cl45 2.39"}, "bonds_that_tie_it_to_the_surface_Å": {"Co73": [2.19, 2.19, 2.3, 2.39]}, "bader_charges_e": {"Co73": 1.1}, "moments_muB": {"cell": 75.0, "Co73": 2.51, "sizes on the other Co": "2.62 to 2.64"}, "gap_eV": {"r²SCAN+rVV10": 1.24, "HSE06-D3(BJ)": 3.71}, "band_edges_from_the_vacuum_eV": {"r²SCAN+rVV10": {"highest_filled": -6.59, "lowest_empty": -5.35}, "HSE06-D3(BJ)": {"highest_filled": -7.79, "lowest_empty": -4.08}}, "dipole_e_Å": -0.15, "positions_Å": "Cl45 9.24 -4.32 13.93; Cl63 7.39 -1.58 14.16; Co73 8.33 -3.00 15.70; Cl74 10.11 -1.91 16.36; Cl75 6.64 -4.23 16.36"}, {"state": "the surface with 1 Br on its Co atom and 1 Cl fewer", "formula": "Co₂₅BrCl₄₉", "other_starts_relaxed_by_dft_lie_higher_by_eV": [0.17, 0.17, 0.17, 0.2, 0.2], "bonded_neighbours_Å": {"Co73": "Cl74 2.19, Cl63 2.19, Cl45 2.39, Br75 2.43"}, "bonds_that_tie_it_to_the_surface_Å": {"Co73": [2.19, 2.19, 2.39]}, "ligands'_bonds_to_metal_atoms_Å": ["Br: Br75–Co15 2.64, Br75–Co17 2.64, Br75–Co73 2.43"], "rise_from_its_starting_place_Å": 0.02, "bader_charges_e": {"Co73": 1.06, "Br75": -0.49}, "moments_muB": {"cell": 75.0, "Co73": 2.5, "Br75": 0.24, "sizes on the other Co": "2.62 to 2.64"}, "gap_eV": {"r²SCAN+rVV10": 1.24, "HSE06-D3(BJ)": 3.66}, "dipole_e_Å": -0.15}, {"state": "the surface with 2 Br on its Co atom and 2 Cl fewer", "formula": "Co₂₅Br₂Cl₄₈", "other_starts_relaxed_by_dft_lie_higher_by_eV": [0.05, 0.17, 0.17, 0.18, 0.18], "bonded_neighbours_Å": {"Co73": "Cl64 2.19, Cl49 2.39, Br74 2.32, Br75 2.43"}, "bonds_that_tie_it_to_the_surface_Å": {"Co73": [2.19, 2.39]}, "ligands'_bonds_to_metal_atoms_Å": ["Br: Br74–Co17 2.62, Br74–Co73 2.32", "Br: Br75–Co17 2.63, Br75–Co19 2.64, Br75–Co73 2.43"], "rise_from_its_starting_place_Å": 0.04, "bader_charges_e": {"Co73": 1.02, "Br74": -0.5, "Br75": -0.49, "sum over the ligands": -1.0}, "moments_muB": {"cell": 75.0, "Co73": 2.49, "Br74": 0.2, "Br75": 0.24, "sizes on the other Co": "2.62 to 2.64"}, "gap_eV": {"r²SCAN+rVV10": 1.19, "HSE06-D3(BJ)": 3.65}, "band_edges_from_the_vacuum_eV": {"r²SCAN+rVV10": {"highest_filled": -6.53, "lowest_empty": -5.34}, "HSE06-D3(BJ)": {"highest_filled": -7.77, "lowest_empty": -4.12}}, "dipole_e_Å": -0.15, "positions_Å": "Co17 6.97 -3.68 13.97; Co19 3.61 -5.91 13.97; Cl49 6.29 -6.26 13.93; Cl64 3.73 -6.23 16.37; Co73 5.41 -4.97 15.74; Br74 7.28 -3.88 16.56; Br75 4.37 -3.39 14.20"}, {"state": "HBr", "formula": "HBr", "bonded_neighbours_Å": {"H1": "Br2 1.42"}, "bader_charges_e": {"H1": 0.13, "Br2": -0.13}}, {"state": "HCl", "formula": "HCl", "bonded_neighbours_Å": {"H1": "Cl2 1.28"}, "bader_charges_e": {"H1": 0.29, "Cl2": -0.29}}, {"state": "the surface without its Co atom and 2 Cl", "formula": "Co₂₄Cl₄₈", "other_starts_relaxed_by_dft_lie_higher_by_eV": [1.27], "bonded_neighbours_Å": {"Cl62": "Co15 2.32, Co17 2.32", "Cl45": "Co7 2.42, Co17 2.49, Co15 2.49", "Co17": "Cl62 2.32, Cl63 2.32, Cl47 2.35, Cl49 2.49, Cl45 2.49", "Co15": "Cl62 2.32, Cl72 2.32, Cl44 2.35, Cl60 2.49, Cl45 2.49", "Cl72": "Co10 2.32, Co15 2.32", "Co10": "Cl61 2.32, Cl72 2.32, Cl58 2.35, Cl60 2.49, Cl59 2.49"}, "moments_muB": {"cell": 72.0, "sizes on the other Co": "2.62 to 2.64"}, "gap_eV": {"r²SCAN+rVV10": 1.56, "HSE06-D3(BJ)": 3.9}, "dipole_e_Å": 0.01, "positions_Å": "Co10 17.50 11.90 13.64; Co15 14.56 9.95 13.64; Co17 11.62 8.00 13.64; Cl45 14.06 7.51 13.74; Cl62 12.31 10.15 14.15; Cl72 15.25 12.10 14.15"}, {"state": "CoBr₂", "formula": "CoBr₂", "bonded_neighbours_Å": {"Co1": "Br3 2.20, Br2 2.20"}, "bader_charges_e": {"Co1": 0.94, "Br2": -0.47, "Br3": -0.47}, "moments_muB": {"molecule": 3.0, "Co1": 2.56, "Br2": 0.22, "Br3": 0.22}, "homo_lumo_gap_eV": {"r²SCAN+rVV10": 1.88, "HSE06-D3(BJ)": 4.05}, "positions_Å": "Co1 8.00 8.03 8.02; Br2 9.59 9.17 7.03; Br3 6.41 6.90 9.03"}, {"state": "CoCl₂", "formula": "CoCl₂", "bonded_neighbours_Å": {"Co1": "Cl2 2.06, Cl3 2.06"}, "bader_charges_e": {"Co1": 1.06, "Cl3": -0.53}, "moments_muB": {"molecule": 3.0, "Co1": 2.58, "Cl2": 0.21, "Cl3": 0.21}}]}, "run_times": ["r²SCAN+rVV10 relaxation in our DFT code, with the learned potential PET-MAD choosing the steps, 19 runs (72 to 75 atoms): 349 to 2,269 s each on 16 vCPUs (AMD EPYC, AMD EPYC 9755, Intel Xeon).", "r²SCAN+rVV10 single point in our DFT code, with a search for lower electronic states, 19 runs (72 to 75 atoms): 265 to 1,399 s each on 16 vCPUs (AMD EPYC, AMD EPYC 9755, Intel Xeon, Intel Xeon 6975P-C, Intel Xeon Platinum 8488C).", "search for low forms with the learned potential PET-MAD and D3(BJ), 7 runs (72 to 75 atoms): 577 to 1,332 s each on 16 vCPUs (AMD EPYC, Intel Xeon).", "search for low forms with the learned potential PET-MAD and D3(BJ) (75 atoms): 936 s on 32 vCPUs (AMD EPYC).", "rev-vdW-DF2 single point in our DFT code, with a search for lower electronic states, 5 runs (72 to 75 atoms): 110 to 645 s each on 16 vCPUs (AMD EPYC, AMD EPYC 9755).", "RPBE single point in our DFT code, with a search for lower electronic states, 5 runs (72 to 75 atoms): 76 to 450 s each on 16 vCPUs (AMD EPYC, AMD EPYC 9755).", "HSE06-D3(BJ) single point in our DFT code, with a search for lower electronic states, 5 runs (72 to 75 atoms): 45 to 49 s each on one H100.", "ωB97M-V single point in our DFT code, with a search for lower electronic states, 3 runs (72 to 75 atoms): 138 to 149 s each on one H100.", "anneals by molecular dynamics, and relaxations with a learned potential, and not DFT, 4 runs (72 to 75 atoms): 70 to 118 s each on one shared H100.", "search for a molecule's low forms with the learned potential OrbMol-v2, 4 runs (2 to 3 atoms): 9 to 16 s each on 8 vCPUs (AMD EPYC, Intel Xeon).", "r²SCAN+rVV10 relaxation of a molecule in our DFT code, with the learned potential OrbMol-v2 choosing the steps, 4 runs (2 to 3 atoms): 13 to 90 s each on 16 vCPUs (AMD EPYC).", "r²SCAN+rVV10 single point of a molecule in our DFT code, with a search for lower electronic states, 3 runs (2 to 3 atoms): 36 to 79 s each on 8 vCPUs (AMD EPYC).", "rev-vdW-DF2 single point of a molecule in our DFT code, with a search for lower electronic states, 3 runs (2 to 3 atoms): 19 to 40 s each on 8 vCPUs (AMD EPYC).", "RPBE single point of a molecule in our DFT code, with a search for lower electronic states, 3 runs (2 to 3 atoms): 9 to 25 s each on 8 vCPUs (AMD EPYC).", "HSE06-D3(BJ) single point of a molecule in our DFT code, with a search for lower electronic states, 2 runs (2 atoms): 17 to 21 s each on 8 vCPUs (AMD EPYC).", "ωB97M-V single point of a molecule in our DFT code, with a search for lower electronic states, 2 runs (2 atoms): 59 to 60 s each on 8 vCPUs (AMD EPYC).", "ωB97M-V single point in our DFT code, with a search for lower electronic states (72 atoms): 126 s on one H200.", "r²SCAN+rVV10 single point of a molecule in our DFT code, with a search for lower electronic states (3 atoms): 57 s on 16 vCPUs (AMD EPYC).", "rev-vdW-DF2 single point of a molecule in our DFT code, with a search for lower electronic states (3 atoms): 21 s on 16 vCPUs (AMD EPYC).", "RPBE single point of a molecule in our DFT code, with a search for lower electronic states (3 atoms): 17 s on 16 vCPUs (AMD EPYC).", "HSE06-D3(BJ) single point of a molecule in our DFT code, with a search for lower electronic states, 2 runs (3 atoms): 17 to 25 s each on one H200.", "ωB97M-V single point of a molecule in our DFT code, with a search for lower electronic states, 2 runs (3 atoms): 26 to 27 s each on one H200.", "r²SCAN+rVV10 single point of the bulk crystal in our DFT code, with a search for lower electronic states (3 atoms): 8 s on 16 vCPUs (AMD EPYC).", "rev-vdW-DF2 single point of the bulk crystal in our DFT code, with a search for lower electronic states (3 atoms): 6 s on 16 vCPUs (AMD EPYC).", "RPBE single point of the bulk crystal in our DFT code, with a search for lower electronic states (3 atoms): 6 s on 16 vCPUs (AMD EPYC).", "HSE06-D3(BJ) single point of the bulk crystal in our DFT code, with a search for lower electronic states (3 atoms): 100 s on 16 vCPUs (AMD EPYC).", "ωB97M-V single point of the bulk crystal in our DFT code, with a search for lower electronic states (3 atoms): 30 s on one H200."]}